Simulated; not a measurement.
{"property": "XPS core-level shifts at a defect", "host": "4H-SiC", "formula": "SiC", "space_group": "P6_3mc", "defect": "Se on a site of C", "symbol": "Se_C(0)", "charge": 0, "series": ["Core-level shifts of Se in 4H-SiC", "Core-level shifts of the host's atoms around a guest on a site of C in 4H-SiC"], "method": "Every value is calculated by DFT, and not measured, in the plane-wave PAW program VASP 6.6.1. The cell has 160 sites, on a lattice from r²SCAN in our DFT code, with one mean-value k-point, a cutoff of 410 eV and the PAW files C, Se_GW and Si_GW. The start is the lowest state of this charge in an earlier search of many sites, shapes and spins, in r²SCAN and HSE06. Its relaxation is in the meta-GGA r²SCAN, as a closed shell. That state's bonds, charges and core levels are used to choose at most three atoms, within 5.5 Å of the defect. On that structure, r²SCAN, the screened hybrid HSE06 and the GGA PBEsol give each one's binding energy as the difference of two total energies (ΔSCF), without and with a whole core hole. Its electron leaves the cell, the valence electrons relax, and the atoms and the other core electrons are held. The hole has no spin, and there is no spin–orbit coupling. Such an energy holds a constant of the PAW file, so only its shift is given, from a reference in the same supercell. Our own code aligns each cell with the perfect one by its far atoms' core levels, and takes out the potential of a charged defect's images, as Kumagai and Oba's point charges (Phys. Rev. B 89, 195205) in the crystal's calculated static permittivity. Bader charges are from critic2, with the smooth valence density summed in the whole density's basins, so they can differ from all-electron ones. The warm-ups start from neutral atoms' density, which in a charged cell draws a harmless warning from VASP's mixer (BRMIX).", "definitions": "A positive shift is to a higher binding energy. It's that between two peaks of one sample, with one Fermi level, in the limit of few defects. A defect that moves the Fermi level also moves all the peaks together, which isn't counted. A charged defect's own potential is counted, with no screening by free carriers or by a nearby defect of the other sign. The initial-state part is from the Kohn–Sham core level in the ground state, and the screening part is the rest, which is negative where the electrons screen the hole better than at the reference. The final state is the one that an SCF with a closed shell reached, and there are no satellites, widths or intensities. Few atoms lie beside a dilute defect, so a shift doesn't show that its peak could be seen. A small v is a vacancy.", "lab_check": "This method missed its lab check, whose mark was a mean miss of 25%. On 36 shifts of a host's atom with one or two known bonds changed, r²SCAN's mean miss was 0.63 eV, or 56% of the measured shifts' mean size (59% in HSE06 and 52% in PBEsol). Of the 34 that were measured at 0.3 eV or more, it gave 33 the right sign and 1 almost no shift, but it gave the smaller shift of Si–H in silicon the wrong sign. All are lines of O, C, Si, Ge or As, so no metal's line was checked, and none was measured at a lone defect in a bulk crystal. They are of the same bond at a surface, at an interface or in a film, where its strain, screening and charge differ. Our shift was too large in 13 of the 14 where our defect was charged (mostly O–H), and too small in 15 of the 22 where it was neutral. On 6 shifts between two forms of a guest, mostly in heavily doped or implanted samples, r²SCAN's mean miss was 2.55 eV (89%), with every sign right. Most of that miss is from two shifts in SiO₂ between forms of opposite charge, which it made about 2.5 times too large.", "known_error": "In our tests in r²SCAN, a cell about twice as large moved 35 shifts at 16 charged defects by a mean 0.02 eV (1.5% of their mean size) and at most 0.08, and 12 shifts at 6 neutral ones by a mean 0.04 eV (6%) and at most 0.15, at a deep defect in silicon. A cutoff of 600 eV with harder PAW files for the light elements moved 20 shifts by a mean 0.01 eV (0.7%). Like atoms' core levels in the perfect cells differ by up to 0.04 eV, and mostly by under 0.01, so a shift of under 0.1 eV means little. Searching 47 defects again, with three times the random moves, found a state that was over 0.1 eV lower at 5 of their 154 stable charges (3%), all in oxides.", "notes": ["In our tests on a few gas molecules, the frozen core of this PAW file for Si made Si 2p shifts about 10% larger than all-electron ΔSCF's in PySCF with bonds to F or Cl, and about 20% with bonds to O."], "lines": [{"line": "Se 3d", "atom": "Se1", "which": "the defect's own Se", "neighbours_in_r²SCAN": "4 Si at 2.24 to 2.47 Å", "Bader_charge_in_r²SCAN_e": -1.41, "against": "the line of Se_C(+2) in the same crystal", "shift_eV": {"r²SCAN": -1.32, "HSE06": -1.34, "PBEsol": -1.27}, "agreement_between_methods": "The three methods agree on the sign. They span 0.07 eV, or 5% of their mean size.", "parts_in_r²SCAN_eV": {"initial_state": -1.3, "screening": -0.02}, "alignment_and_images_included_in_r²SCAN_eV": -0.64, "reference_sites_in_r²SCAN": [{"neighbours": "4 Si at 2.24 to 2.26 Å", "Bader_charge_e": -1.46}]}, {"line": "Si 2p", "atom": "Si5", "which": "the Si whose bonds the defect changes most, or one of several such, which is on or near a site of its own, 2.5 Å from the nearest part of the defect", "neighbours_in_r²SCAN": "3 C at 1.86 Å, 1 Se at 2.47 Å and 3 Si at 2.50 to 2.51 Å", "Bader_charge_in_r²SCAN_e": 1.98, "against": "the line of Si on the same kind of site in the perfect crystal", "shift_eV": {"r²SCAN": -1.07, "HSE06": -1.13, "PBEsol": -0.91}, "shift_from_the_mean_line_of_all_its_sites_eV": {"r²SCAN": -1.09, "HSE06": -1.15, "PBEsol": -0.93}, "agreement_between_methods": "The three methods agree on the sign. They span 0.22 eV, or 21% of their mean size.", "parts_in_r²SCAN_eV": {"initial_state": -0.59, "screening": -0.48}, "alignment_and_images_included_in_r²SCAN_eV": 0.11, "reference_sites_in_r²SCAN": [{"is_this_atom's": true, "share": 0.5, "neighbours": "4 C at 1.88 to 1.89 Å", "Bader_charge_e": 2.74, "shift_from_the_mean_eV": -0.02}, {"share": 0.5, "neighbours": "4 C at 1.89 to 1.90 Å", "Bader_charge_e": 2.73, "shift_from_the_mean_eV": 0.02}]}, {"line": "C 1s", "atom": "C17", "which": "of the C at and around the defect, the one with the largest initial-state shift, which is on or near a site of its own, 3.2 Å from the nearest part of the defect", "neighbours_in_r²SCAN": "4 Si at 1.84 to 1.90 Å", "Bader_charge_in_r²SCAN_e": -2.74, "against": "the line of C on the same kind of site in the perfect crystal", "shift_eV": {"r²SCAN": 0.3, "HSE06": 0.31, "PBEsol": 0.26}, "shift_from_the_mean_line_of_all_its_sites_eV": {"r²SCAN": 0.28, "HSE06": 0.29, "PBEsol": 0.24}, "agreement_between_methods": "The three methods agree on the sign. They span 0.05 eV, or 17% of their mean size.", "parts_in_r²SCAN_eV": {"initial_state": 0.34, "screening": -0.04}, "alignment_and_images_included_in_r²SCAN_eV": 0.11, "reference_sites_in_r²SCAN": [{"is_this_atom's": true, "share": 0.5, "neighbours": "4 Si at 1.88 to 1.90 Å", "Bader_charge_e": -2.73, "shift_from_the_mean_eV": -0.03}, {"share": 0.5, "neighbours": "4 Si at 1.89 Å", "Bader_charge_e": -2.73, "shift_from_the_mean_eV": 0.03}]}], "structure_in_r²SCAN": {"shape": "One Se lies on a 4-fold site of C, with 4 Si at 2.24 to 2.47 Å. Of the host's other atoms, these have drawn together: Si–Si from 3.08 to 2.50 Å, Si–Si from 3.08 to 2.51 Å and Si–Si from 3.08 to 2.50 Å. The site of C that holds Se is of kind 1 of 2, which has 4 Si at 1.88 to 1.90 Å in the perfect crystal.", "largest_force_eV_per_Å": 0.03, "triplet_above_the_closed_shell_at_this_structure_and_k_point_eV": 0.76, "nearest_and_most_shifted_atoms": {"columns": "atom, x, y and z (Å from the defect's middle), Bader charge (e), and initial-state shift (eV; C 1s, Se 3d and Si 2p) from its own site in the perfect crystal, or for one of the defect's own atoms from its reference", "rows": ["Se1 0.000 0.000 0.000 -1.41 -1.30", "Si2 -0.103 2.127 0.680 +2.68 +0.51", "Si3 -1.894 -0.976 0.676 +2.68 +0.54", "Si4 -0.099 0.056 -2.240 +2.67 +0.56", "Si5 2.019 -1.166 0.823 +1.98 -0.59", "C6 1.427 -0.823 2.549 -2.80 -0.16", "C7 1.432 -2.676 -0.085 -2.79 -0.10", "C8 3.041 0.095 -0.083 -2.78 -0.09", "C9 -0.100 1.866 2.504 -2.75 +0.24", "C10 1.462 -0.846 -2.630 -2.73 +0.22", "C11 -1.675 -0.849 2.501 -2.75 +0.27", "C12 1.462 2.764 -0.051 -2.74 +0.25", "C13 -1.672 -2.651 -0.051 -2.73 +0.28", "C14 -0.098 1.860 -2.621 -2.73 +0.32", "C15 -1.662 -0.847 -2.619 -2.74 +0.33", "C16 -1.661 2.762 -0.053 -2.74 +0.28", "C17 -3.231 0.055 -0.052 -2.74 +0.34"]}, "references": {"Se_C(+2)": "One Se lies on a 4-fold site of C, with 4 Si at 2.24 to 2.26 Å. The site of C that holds Se is of kind 2 of 2, which has 4 Si at 1.89 Å in the perfect crystal."}, "primitive_cell_Å": ["3.0779 0.0000 0.0000", "-1.5390 2.6655 0.0000", "0.0000 0.0000 10.0772"], "supercell_matrix": [[0, 4, 0], [2, -1, -1], [-5, -2, 0]], "nearest_image_Å": 12.3}, "run_times": ["r²SCAN relaxation in VASP, with core levels and a triplet's single point, 2 runs (160 atoms): 316 to 376 s each on 16 vCPUs (AMD EPYC).", "r²SCAN relaxation of the perfect cell in VASP, with core levels and Bader charges (160 atoms): 369 s on 16 vCPUs (AMD EPYC).", "r²SCAN single point in VASP, and its Bader charges in critic2, 3 runs (160 atoms): 149 to 228 s each on 16 vCPUs (AMD EPYC, Intel Xeon).", "r²SCAN single points without a core hole and with each, in VASP, from a semilocal warm-up, 4 runs (160 atoms): 261 to 752 s each on 16 vCPUs (AMD EPYC).", "HSE06 single point without a core hole, in VASP, from a semilocal warm-up, 3 runs (160 atoms): 511 to 651 s each on 16 vCPUs (AMD EPYC, Intel Xeon).", "HSE06 single point with a core hole, in VASP, from a semilocal warm-up, 8 runs (160 atoms): 397 to 755 s each on 16 vCPUs (AMD EPYC).", "PBEsol single points without a core hole and with each, in VASP, from a semilocal warm-up, 4 runs (160 atoms): 185 to 324 s each on 16 vCPUs (AMD EPYC).", "PBEsol single point without a core hole, in VASP, from a semilocal warm-up (160 atoms): 72 s on 16 vCPUs (AMD EPYC)."]}